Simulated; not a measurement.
{"formula": "BaLaIn4", "space_group": "F-43m", "property": "Bader charges", "method": {"name": "r²SCAN, with Bader's analysis of the density", "program": "our DFT code", "known_error": "In our tests on over 100 crystals, our DFT code's and VASP's mean charges of an element differed by 0.01 e in the median, and by about 0.3 e at most, in perchlorates, where our DFT code's match a calculation with all the electrons."}, "notes": ["A Bader charge is not an oxidation state: in a salt it's usually smaller, and in an alloy it also counts how the atoms share the space.", "Our own script averages the atoms' charges, and gives any maximum of the density on a bond between two like atoms of a non-metal or metalloid to those atoms.", "Electrons between the atoms, as in an electride, count as an atom's unless the density has a maximum there."], "structure": {"cell": {"a": 8.856}, "sites": [["Ba", "4a", 0, 0, 0], ["La", "4c", 0.25, 0.25, 0.25], ["In", "16e", 0.6247, 0.6247, 0.6247]], "relaxed_in": "r²SCAN", "starting_structure": "a calculated one from the Alexandria database"}, "values": {"mean_charges_e": {"Ba": 1.03, "La": 1.23, "In": -0.57}, "mean_basin_volumes_Å3": {"Ba": 27.9, "La": 27.7, "In": 29.5}}, "ground_state": {"method": "r²SCAN", "program": "our DFT code", "energy_above_hull_meV_per_atom": 90, "magnetic_order": "none"}, "run_times": {"this_property": ["Our DFT code, r²SCAN single point with Bader charges (6 atoms, 8×8×8 k-mesh): 14 s on 4 vCPUs (AMD EPYC)."]}}